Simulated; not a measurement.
{"material": "amorphous SiO₂/largely crystalline HfO₂ with an oxide layer of 75% Al and 25% Po", "family": "dipole layers between amorphous silica and largely crystalline hafnia", "design": {"dopant": "Po", "codopant": "Al", "share": 75}, "added_cations_1e14_per_cm2": {"Al": 5.44, "Po": 1.81}, "method": "Learned potentials made this structure. NEP89 quenched the two films, and PET-MAD relaxed them, and then, with every mass set to 25 u, melted the middle of the stack at 5000 K, held it at 3200 K for 4.5 ps, cooled it to 1400 K in 9 ps and then to 100 K, and relaxed it. r²SCAN at 500 eV (PAW, Γ point, dipole correction) then relaxed it for up to 12 steps, towards 0.12 eV/Å. Atoms tagged 0 stayed where the potentials put them, and those tagged 2 moved as one body. The undoped stacks' and crystalline oxides' values were calculated beforehand in the DFT code, with the same PAW files. A threshold shift is the vacuum step of a blank, which is the same stack with a layer of HfO₂, less this stack's.", "check_against_measurements": "This method missed its check: for six elements, differences between mean shifts were 0.32 V off, where 0.25 was allowed and predicting no change gives 0.44. That supports a large change's direction, and not its size. The other quantities are unchecked. Measured with Al alone, in other stacks: +40 mV for each 10¹⁴/cm² (Suarez-Segovia et al., IEEE Electron Device Letters), and +0.12 V for 0.56 nm of its oxide (Zheng et al., IEEE Transactions on Electron Devices, 2022). No measured shift was compared for Po.", "limits": "There is no silicon channel, gate metal or fixed charge, and the layer was put at the interface by hand. The potentials have no explicit long-range electrostatics. PET-MAD's energies favour large dipoles more than r²SCAN's do, so it probably exaggerates differences between layers. The slab's free faces can set its gap. The melt's height is fixed by an assumed volume for each oxide, which the added thickness mostly repeats.", "note": "This is one small glass. Its step scatters from glass to glass by 0.6 to 1.2 V, depending on the layer, so only the mean of many is a prediction. A state's shares are as the DFT code divides it among the atoms, and another division would give other shares.", "zero_of_the_shifts": "The blank only adds HfO₂ to HfO₂, which should shift nothing, yet its vacuum step lies 0.26 ± 0.05 V from that of the stack with no layer, for an unknown cause. So the zero of these shifts is unsure by about that much, and those from the blank were mostly more negative than the measured ones.", "threshold_shift_of_all_cells_V": {"mean": -0.368, "standard_error": 0.079, "cells": 126, "mean_from_the_stack_with_no_layer": -0.106}, "r2SCAN": {"vacuum_step_hafnia_less_silica_eV": -1.237, "slab_gap_eV": 3.211, "highest_filled_state_shares": {"Si": 0.0, "O": 0.95, "Hf": 0.04, "Al": 0.0, "Po": 0.0}, "lowest_empty_state_shares": {"Si": 0.02, "O": 0.45, "Hf": 0.01, "Al": 0.01, "Po": 0.51}, "threshold_shift_V": -0.236, "largest_force_left_eV_per_angstrom": 0.092, "dopants": {"Al": {"effective_coordination_number": 4.22, "oxygen_bond_angstrom": 1.796, "share_of_its_oxygens_on_Si": 0.17, "share_of_its_oxygens_on_Hf": 0.71}, "Po": {"effective_coordination_number": 2.94, "oxygen_bond_angstrom": 1.993, "share_of_its_oxygens_on_Si": 0.33, "share_of_its_oxygens_on_Hf": 0.17}}, "Si_O_Si_bridges": 44, "oxygens_on_one_Si": 8, "O_O_bonds": 0}, "structure_from_the_learned_potentials": {"cell_angstrom": [10.5, 10.5, 29.0], "elements": "Si Si O O O O O Si O O Si O O O Si O O O Si O O Si Si O O O O Si O O O O Si O Si O Si O Si O O O O O Si O Si Si Si O O Si Si O O O O O O Si O O O O O Si O Si Si O Si O O O O Hf O Hf Hf Hf O O O O O O Hf Hf Hf O O O Hf Hf Hf O O O O O Hf O O O O Hf Hf O O Hf O Hf O O O Hf Hf O O O Hf Hf O O Hf O Hf Hf O Hf O Hf O O O O O O O O O O O O O O O O O O O Al Al Po O Po O O Al O Al O O Al Al", "tags": "000111010100000011001001000110110001111011011111100000000101101100010110222122122112112112122112112122221111222212121212121111222122111111112222111111111111111111111", "positions_angstrom": [[7.484, 8.54, 6.405], [7.099, 0.85, 6.394], [1.597, 6.34, 6.063], [4.398, 1.674, 10.147], [5.426, 4.6, 12.258], [8.415, 10.182, 12.06], [4.735, 9.194, 9.072], [2.496, 7.328, 11.249], [6.748, 2.186, 5.527], [0.257, 0.403, 11.118], [2.865, 2.581, 6.53], [6.34, 3.605, 7.638], [8.898, 7.745, 6.452], [1.711, 3.65, 6.093], [1.023, 4.974, 6.704], [5.766, 0.5, 7.293], [2.914, 4.286, 12.904], [7.935, 4.3, 12.568], [5.43, 6.338, 6.169], [4.28, 2.982, 5.89], [6.674, 2.448, 11.27], [6.027, 9.98, 8.544], [9.657, 0.68, 8.224], [10.117, 2.878, 11.602], [5.428, 6.012, 7.784], [2.886, 7.628, 8.02], [1.308, 4.886, 8.306], [3.229, 3.207, 14.103], [2.044, 6.385, 10.053], [9.919, 5.189, 6.513], [6.584, 0.27, 9.84], [9.892, 4.203, 14.359], [6.574, 5.019, 8.421], [10.076, 2.051, 9.018], [5.82, 3.424, 6.097], [1.858, 2.328, 10.399], [5.746, 1.185, 10.884], [4.734, 4.761, 17.533], [3.92, 4.895, 11.785], [6.456, 7.503, 5.739], [3.472, 1.765, 13.404], [10.251, 5.759, 10.784], [7.07, 8.876, 7.953], [3.794, 6.54, 11.819], [6.741, 4.054, 11.498], [6.707, 4.773, 10.018], [10.248, 6.95, 11.938], [4.37, 0.424, 13.496], [9.536, 9.843, 10.886], [3.097, 2.569, 8.13], [2.08, 8.963, 5.934], [1.762, 10.338, 6.764], [2.645, 7.499, 6.415], [8.332, 1.097, 7.414], [2.472, 10.2, 8.208], [7.482, 9.965, 5.594], [10.321, 6.966, 8.463], [2.697, 8.751, 10.501], [4.007, 6.961, 5.726], [0.67, 5.937, 9.407], [3.313, 9.648, 13.382], [2.395, 1.121, 6.009], [9.244, 10.032, 9.305], [3.682, 4.185, 10.329], [0.201, 0.15, 7.093], [9.241, 6.435, 7.342], [7.943, 5.784, 8.033], [0.311, 1.951, 10.529], [3.154, 8.936, 8.942], [1.329, 7.28, 12.398], [3.252, 2.723, 9.726], [5.884, 4.93, 5.441], [5.682, 4.208, 21.542], [5.685, 7.708, 21.536], [8.21, 0.715, 21.737], [0.172, 7.809, 19.463], [8.207, 7.713, 21.734], [4.426, 0.708, 23.12], [5.342, 0.789, 19.37], [9.676, 4.21, 23.132], [2.956, 7.705, 21.727], [9.711, 6.1, 16.044], [3.117, 9.601, 16.203], [0.435, 0.721, 21.538], [1.468, 7.814, 17.905], [1.605, 5.941, 19.797], [4.427, 4.206, 23.125], [6.002, 4.107, 16.11], [2.766, 9.619, 18.219], [5.716, 2.46, 23.5], [6.815, 2.351, 16.392], [0.432, 4.208, 21.549], [9.676, 7.711, 23.121], [8.233, 6.138, 17.66], [0.341, 4.163, 19.352], [3.276, 2.454, 23.554], [1.575, 9.344, 19.948], [3.677, 0.987, 18.136], [0.468, 9.463, 23.483], [9.51, 2.686, 19.737], [1.844, 9.459, 22.015], [0.434, 7.707, 21.538], [2.96, 0.711, 21.729], [3.277, 9.456, 23.541], [9.647, 5.936, 19.108], [10.469, 0.792, 19.445], [5.67, 4.352, 19.418], [7.882, 10.126, 15.589], [8.526, 5.966, 23.553], [9.679, 0.712, 23.123], [5.687, 0.718, 21.54], [1.84, 2.458, 22.028], [5.282, 0.389, 14.798], [5.715, 9.459, 23.487], [4.327, 5.93, 19.735], [7.092, 5.961, 22.025], [2.971, 5.997, 18.186], [8.207, 4.212, 21.746], [9.468, 8.05, 17.553], [3.277, 5.961, 23.551], [5.465, 7.71, 19.398], [7.094, 9.463, 22.024], [1.552, 2.394, 19.906], [6.93, 7.662, 17.867], [8.019, 9.52, 18.174], [6.843, 2.389, 19.692], [4.425, 7.706, 23.115], [1.84, 5.956, 22.028], [8.529, 9.462, 23.552], [0.67, 4.282, 16.031], [0.466, 5.963, 23.499], [7.092, 2.462, 22.03], [6.856, 9.459, 19.863], [7.323, 4.275, 18.007], [6.251, 0.069, 17.651], [4.327, 9.512, 19.62], [6.875, 6.036, 19.883], [8.776, 0.931, 18.13], [9.487, 9.46, 19.66], [8.776, 1.782, 13.958], [8.528, 2.461, 23.559], [5.716, 5.96, 23.492], [0.468, 2.458, 23.502], [2.956, 4.207, 21.743], [4.339, 2.785, 19.575], [5.326, 0.333, 12.188], [2.024, 3.936, 17.971], [4.01, 7.681, 17.911], [1.184, 0.474, 17.988], [1.738, 5.981, 16.312], [9.882, 8.299, 11.122], [8.225, 2.644, 18.434], [8.822, 5.634, 14.496], [9.176, 10.364, 14.017], [7.358, 5.491, 15.531], [2.839, 8.27, 14.814], [1.965, 3.142, 15.099], [0.812, 8.431, 15.115], [2.844, 2.455, 18.679], [9.31, 6.723, 13.211], [0.396, 7.395, 16.488], [4.574, 3.679, 14.865], [9.914, 3.71, 17.493], [6.459, 0.686, 16.001], [9.25, 3.21, 13.023]]}, "structure_after_r2SCAN": {"cell_angstrom": [10.5, 10.5, 29.0], "elements": "Si Si O O O O O Si O O Si O O O Si O O O Si O O Si Si O O O O Si O O O O Si O Si O Si O Si O O O O O Si O Si Si Si O O Si Si O O O O O O Si O O O O O Si O Si Si O Si O O O O Hf O Hf Hf Hf O O O O O O Hf Hf Hf O O O Hf Hf Hf O O O O O Hf O O O O Hf Hf O O Hf O Hf O O O Hf Hf O O O Hf Hf O O Hf O Hf Hf O Hf O Hf O O O O O O O O O O O O O O O O O O O Al Al Po O Po O O Al O Al O O Al Al", "tags": "000111010100000011001001000110110001111011011111100000000101101100010110222122122112112112122112112122221111222212121212121111222122111111112222111111111111111111111", "positions_angstrom": [[7.484, 8.54, 6.405], [7.099, 0.85, 6.394], [1.597, 6.34, 6.063], [4.474, 1.749, 10.097], [5.393, 4.555, 12.235], [8.493, 10.079, 12.097], [4.735, 9.194, 9.072], [2.527, 7.325, 11.223], [6.748, 2.186, 5.527], [0.25, 0.475, 11.152], [2.865, 2.581, 6.53], [6.34, 3.605, 7.638], [8.898, 7.745, 6.452], [1.711, 3.65, 6.093], [1.023, 4.974, 6.704], [5.766, 0.5, 7.293], [2.846, 4.271, 12.754], [7.923, 4.398, 12.507], [5.43, 6.338, 6.169], [4.28, 2.982, 5.89], [6.744, 2.46, 11.264], [6.027, 9.98, 8.544], [9.657, 0.68, 8.224], [10.151, 2.998, 11.486], [5.428, 6.012, 7.784], [2.886, 7.628, 8.02], [1.308, 4.886, 8.306], [3.122, 3.144, 13.92], [2.056, 6.381, 10.038], [9.919, 5.189, 6.513], [6.631, 0.29, 9.802], [9.889, 4.334, 14.142], [6.574, 5.019, 8.421], [10.076, 2.051, 9.018], [5.82, 3.424, 6.097], [1.905, 2.317, 10.389], [5.799, 1.216, 10.832], [4.705, 4.929, 17.194], [3.91, 4.9, 11.712], [6.456, 7.503, 5.739], [3.351, 1.711, 13.197], [10.264, 5.771, 10.765], [7.07, 8.876, 7.953], [3.835, 6.544, 11.776], [6.724, 4.071, 11.469], [6.674, 4.795, 10.011], [10.292, 6.991, 11.877], [4.293, 0.393, 13.318], [9.596, 9.855, 10.879], [3.097, 2.569, 8.13], [2.08, 8.963, 5.934], [1.762, 10.338, 6.764], [2.645, 7.499, 6.415], [8.332, 1.097, 7.414], [2.472, 10.2, 8.208], [7.482, 9.965, 5.594], [10.321, 6.966, 8.463], [2.686, 8.751, 10.487], [4.007, 6.961, 5.726], [0.678, 5.94, 9.395], [3.312, 9.57, 13.15], [2.395, 1.121, 6.009], [9.261, 10.045, 9.312], [3.703, 4.23, 10.241], [0.201, 0.15, 7.093], [9.241, 6.435, 7.342], [7.943, 5.784, 8.033], [0.345, 1.992, 10.496], [3.154, 8.936, 8.942], [1.377, 7.239, 12.387], [3.281, 2.746, 9.704], [5.884, 4.93, 5.441], [5.671, 4.383, 21.17], [5.673, 7.883, 21.163], [8.198, 0.89, 21.364], [0.128, 7.981, 19.115], [8.195, 7.888, 21.361], [4.414, 0.883, 22.747], [5.304, 0.973, 19.025], [9.664, 4.385, 22.759], [2.944, 7.88, 21.354], [9.618, 6.16, 15.833], [2.957, 9.779, 15.855], [0.424, 0.896, 21.166], [1.398, 7.953, 17.547], [1.581, 6.108, 19.451], [4.416, 4.381, 22.753], [5.958, 4.205, 15.784], [2.704, 9.812, 17.862], [5.704, 2.635, 23.127], [6.844, 2.484, 16.007], [0.42, 4.383, 21.176], [9.664, 7.886, 22.748], [8.102, 6.32, 17.431], [0.289, 4.316, 19.04], [3.265, 2.629, 23.182], [1.526, 9.523, 19.573], [3.63, 1.164, 17.776], [0.456, 9.638, 23.11], [9.464, 2.844, 19.444], [1.832, 9.634, 21.643], [0.422, 7.882, 21.166], [2.948, 0.886, 21.357], [3.265, 9.631, 23.168], [9.62, 6.085, 18.773], [10.435, 0.955, 19.092], [5.64, 4.506, 19.058], [7.868, 10.204, 15.331], [8.514, 6.141, 23.181], [9.668, 0.887, 22.751], [5.675, 0.893, 21.168], [1.828, 2.633, 21.656], [5.188, 0.422, 14.626], [5.704, 9.634, 23.115], [4.311, 6.115, 19.382], [7.08, 6.136, 21.652], [2.938, 6.154, 17.859], [8.196, 4.386, 21.373], [9.389, 8.19, 17.225], [3.266, 6.136, 23.179], [5.402, 7.921, 19.026], [7.083, 9.638, 21.651], [1.526, 2.552, 19.535], [6.838, 7.883, 17.501], [7.987, 9.697, 17.83], [6.818, 2.558, 19.319], [4.413, 7.88, 22.742], [1.828, 6.13, 21.655], [8.517, 9.637, 23.179], [0.635, 4.384, 15.779], [0.454, 6.138, 23.127], [7.08, 2.637, 21.658], [6.812, 9.63, 19.512], [7.28, 4.403, 17.644], [6.221, 0.258, 17.34], [4.278, 9.689, 19.25], [6.886, 6.216, 19.443], [8.764, 1.098, 17.775], [9.446, 9.625, 19.312], [8.822, 1.859, 13.79], [8.516, 2.636, 23.186], [5.704, 6.135, 23.119], [0.456, 2.633, 23.13], [2.944, 4.382, 21.37], [4.299, 2.965, 19.21], [5.329, 0.326, 12.073], [1.986, 4.116, 17.637], [3.945, 7.852, 17.532], [1.117, 0.641, 17.605], [1.683, 6.116, 15.964], [10.073, 8.343, 11.026], [8.244, 2.814, 18.063], [8.735, 5.703, 14.268], [9.304, 10.485, 13.953], [7.229, 5.642, 15.21], [2.74, 8.31, 14.627], [1.83, 3.105, 14.879], [0.725, 8.531, 14.815], [2.81, 2.631, 18.313], [9.271, 6.862, 13.083], [0.286, 7.482, 16.18], [4.454, 3.602, 14.701], [9.863, 3.758, 17.198], [6.448, 0.816, 15.691], [9.256, 3.294, 12.883]]}, "run_times": ["melt and quench of 2 cells with the learned potential PET-MAD, 64 runs (165 atoms): 3,810 to 7,407 s each on 4 vCPUs (AMD EPYC).", "r²SCAN relaxation, 127 runs (165 atoms): 298 to 1,766 s each on 16 vCPUs (AMD EPYC, Intel Xeon).", "HSE06 single point, 4 runs (165 atoms): 636 to 881 s each on 16 vCPUs (AMD EPYC, Intel Xeon)."]}